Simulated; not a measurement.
{"formula": "LaCeMg2Hg4", "space_group": "R-3m", "property": "electric field gradients and quadrupole couplings", "method": {"name": "r²SCAN", "program": "dft", "known_error": "In our tests on 74 crystals, none a known magnet or with a U, 83 quadrupole couplings lay typically 10% from the measured ones, but small ones can be far off, and in four salts with nearly degenerate d orbitals Fe's Mössbauer splittings were mostly 1.6 to 3 times too large."}, "notes": ["Spin–orbit coupling is left out, which can move the gradients at and beside Ce and Hg. In our tests it moved some heavy elements' by next to nothing, and Bi's in Bi₂Se₃ by over half.", "The gradients are those of the magnetic state, whose order, uneven filling of the orbitals or slight distortion can give a site a gradient or an asymmetry that the structure's symmetry forbids.", "The remaining notes are on the crystal's structure and ground state.", "r²SCAN leaves the 4f electron of trivalent Ce at the Fermi level, which can make an insulator a metal. A partly filled 4f shell has several states in r²SCAN, and a calculation can end in one that is up to 0.1 eV per atom above the lowest.", "r²SCAN can give a metal moments that are too large, or that the real one lacks, and can choose the wrong order."], "caution": "Some of these results are doubtful; see the notes after them.", "structure": {"cell": {"a": 5.201, "c": 25.519}, "sites": [["La", "3a", 0, 0, 0], ["Ce", "3b", 0, 0, 0.5], ["Mg", "6c", 0, 0, 0.2495], ["Hg", "6c", 0, 0, 0.1261], ["Hg", "6c", 0, 0, 0.3762]], "relaxed_in": "r²SCAN", "starting_structure": "a calculated one from the Alexandria database"}, "values": {"sites": null}, "ground_state": {"method": "r²SCAN", "program": "dft", "energy_above_hull_meV_per_atom": 0, "magnetic_order": "antiferromagnetic", "kind_of_order_is_decided_in_this_method": false}, "notes_on_the_results": {"notes": ["The gradients are for atoms at rest. Vzz is the tensor's principal value of largest size, in 10²¹ V/m², and η its asymmetry. C_Q is the size of eQVzz/h, for ²⁰¹Hg, which has spin 3/2 and Q = +387 mb (Stone, IAEA, INDC(NDS)-0833, 2021). A site's number counts its element's sites in the structure's order. None is given as a value, since a gradient at Hg didn't settle.", "The gradient at Hg1 didn't settle, since its Vzz of about +0.46 changes by 0.34 on a coarser mesh of k-points.", "The gradient at Hg2 didn't settle, since its Vzz of about −0.21 changes by 0.37 on a coarser mesh of k-points.", "Vzz at other sites: La +0.12, Ce −0.10, Mg +0.01. Vzz at La is unsure, since it changes much with the k-points. Vzz at Ce is unsure, since the f shell may be partly filled, and this calculation can't be relied on for which of its orbitals are filled.", "At another element's site that isn't called unsure, a coarser mesh of k-points may change the gradient by up to a quarter, or by 0.04 × 10²¹ V/m² where it is small.", "The remaining notes are on the crystal's structure and ground state.", "The magnetic order is undecided, since the lowest states are too close to rank with confidence."]}, "run_times": {"this_property": ["r²SCAN single point with electric field gradients, 2 runs (16 atoms, spin-polarised, 800 eV cutoff): 1.8 min (240 k-points) and 4.6 min (432 k-points) on 16 vCPUs (AMD EPYC)."]}}